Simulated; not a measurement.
{"formula": "ZnScGaO4", "space_group": "R3m", "property": "refractive index and optical absorption", "method": {"name": "r²SCAN by independent particles, moved to HSE06's gap, without excitons, local fields, phonons or spin–orbit coupling", "program": "dft", "known_error": "In our tests on 54 crystals with direct gaps over 1.2 eV, it missed the refractive index measured below the gap by 3% on average, while Abbe numbers were about a quarter too high, and absorption near the edge was often only half the measured."}, "notes": ["The remaining notes are on the crystal's structure and ground state.", "The gap in r²SCAN is typically 20 to 30% too narrow, by our tests."], "values": {"refractive_index_at_long_wavelengths": 1.92, "electronic_permittivity": 3.68, "refractive_index_at_589_nm": 1.95, "refractive_index_at_589_nm_by_polarisation": {"across c": 1.96, "along c": 1.93}, "birefringence_at_long_wavelengths": 0.031, "birefringence_at_589_nm": 0.03, "abbe_number": 37, "onset_of_direct_absorption_at_1_per_μm_eV": 4.25, "onset_above_band_gap_eV": 0.04, "onset_of_direct_absorption_at_10_per_μm_eV": 5.33, "direct_absorption_at_589_nm_per_μm": 0, "efficiency_of_an_ideal_solar_cell_0.5_μm_thick_by_direct_absorption_percent": 0.0}, "structure": {"cell": {"a": 3.271, "c": 25.517}, "sites": [["Zn", "3a", 0, 0, 0], ["Sc", "3a", 0, 0, 0.2169], ["Ga", "3a", 0, 0, 0.4347], ["O", "3a", 0, 0, 0.102], ["O", "3a", 0, 0, 0.3575], ["O", "3a", 0, 0, 0.5113], ["O", "3a", 0, 0, 0.9234]], "relaxed_in": "r²SCAN", "starting_structure": "a calculated one, made by putting other elements into a structure from the Materials Project or the Crystallography Open Database and relaxing it with the learned potential PET-OMat"}, "ground_state": {"method": "r²SCAN", "program": "dft", "energy_above_hull_meV_per_atom": 36, "magnetic_order": "none"}, "notes_on_the_results": {"notes": ["Every transition is moved up by 1.28 eV, which makes the least direct gap 4.21 eV, as in HSE06. That is also its band gap.", "The transition across r²SCAN's least direct gap, at Γ, is allowed: its Kane energy 2|p|²/m is 2.06 eV, as a mean over polarisations (3.1 across c and 0.00 along c). That is summed over the 2 transitions within about 0.03 eV of the lowest.", "Some polarisation reaches 1 per μm at 4.23 eV, and at 4.61 eV all of them do, a spread of 0.37 eV. By axis, it is first reached at 4.23 eV across c and 4.61 eV along c.", "Up to 11 eV, the mean ε₂, smoothed, has peaks of 3.6 at 7.5 eV and 5.2 at 10.1 eV.", "The onsets share the error of HSE06's gap. In our tests on crystals other than halides to which it gave 4 to 6 eV, HSE06 missed 14 measured band gaps by 0.4 eV on average, nearly always too narrow, and 28 edges of absorption by as much, either way."]}, "run_times": {"this_property": ["HSE06 single point with band energies (7 atoms, 121 k-points, bands at 2 k-points): 12 s on 16 vCPUs (AMD EPYC).", "r²SCAN single point with independent-particle optics, 2 runs (7 atoms, 338 k-points): 13 s (1 k-point for the optics, 16 empty bands) and 3.8 min (25 empty bands) on 4 vCPUs (AMD EPYC).", "Together these used 19 vCPU-minutes."]}}